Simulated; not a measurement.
{"material": "amorphous La₆₉Hf₁₈Si₁₃ oxide", "nominal_atomic_percent": {"Hf": 6.78, "La": 25.99, "O": 62.34, "Si": 4.9}, "how_its_cells_were_made": "The learned potential PET-MAD-S 1.6 cooled 6 melts of about 100 atoms (starting temperature 3500 to 4000 K) at 79 to 230 K/ps, with its pressure corrected to DFT's, to 45% of their starting temperature, and then to 300 K in a few ps. VASP, in r²SCAN+rVV10 without spin, then relaxed each glass's atoms and volume at 0 K. Springs kept the hot anions from pairing. So fast a quench leaves more disorder than a real glass has, and the composition may really crystallise or unmix.", "cell": "Number 6 of 6. One cell's values scatter about the glass's.", "atoms_in_the_cell": {"Hf": 7, "La": 26, "O": 63, "Si": 5}, "structure": {"method": "A learned potential's quench, last relaxed in r²SCAN+rVV10 by our DFT code.", "cubic_cell_side_angstrom": 11.547, "positions_angstrom": {"Hf": [[6.45, 5.63, 10.49], [6.36, 8.59, 9.69], [0.23, 0.85, 9.99], [0.57, 9.64, 1.12], [10.37, 7.87, 5.28], [9.37, 4.91, 5.66], [9.22, 10.11, 10.07]], "La": [[1.23, 4.09, 7.22], [2.44, 6.85, 10.87], [0.67, 4.78, 3.16], [3.7, 7.71, 6.03], [0.33, 3.94, 11.11], [6.16, 0.55, 11.34], [6.52, 0.48, 7.47], [9.67, 6.54, 8.9], [7.34, 8.54, 6.58], [5.5, 10.34, 3.86], [9.92, 0.89, 1.51], [3.38, 2.56, 9.65], [0.07, 9.95, 7.59], [6.17, 6.25, 3.7], [3.77, 2.96, 4.8], [4.44, 9.02, 1.02], [8.66, 4.53, 1.55], [8.61, 8.83, 1.73], [9.43, 10.98, 4.77], [5.76, 4.3, 7.37], [7.39, 2.51, 4.48], [9.67, 2.22, 7.66], [1.8, 10.72, 4.45], [3.47, 10.2, 8.83], [2.93, 1.19, 1.72], [4.33, 4.33, 1.26]], "O": [[9.82, 6.55, 2.06], [7.91, 2.35, 0.44], [0.66, 5.99, 9.25], [10.35, 8.73, 9.21], [0.77, 2.67, 8.98], [5.47, 3.78, 3.32], [3.39, 8.82, 3.63], [6.54, 5.48, 0.96], [1.79, 10.86, 2.1], [0.7, 5.99, 0.92], [7.64, 1.84, 9.3], [4.95, 11.24, 1.61], [3.42, 6.86, 1.79], [4.49, 2.22, 0.22], [2.77, 9.88, 6.5], [1.93, 8.27, 8.77], [10.16, 3.03, 4.95], [7.57, 10.12, 8.84], [6.34, 8.62, 2.34], [5.73, 8.15, 4.99], [3.44, 3.37, 7.37], [10.73, 3.5, 1.69], [10.81, 8.22, 0.32], [6.86, 10.62, 5.61], [1.19, 3.03, 5.03], [11.13, 10.96, 11.3], [7.12, 6.69, 8.86], [11.38, 1.0, 6.22], [10.4, 4.53, 7.43], [11.53, 7.45, 7.12], [1.11, 8.16, 2.52], [2.36, 6.42, 4.18], [9.52, 9.38, 6.58], [5.24, 8.74, 7.95], [10.0, 2.37, 10.4], [8.24, 0.72, 3.18], [5.09, 7.22, 10.73], [8.87, 8.55, 4.14], [8.38, 10.96, 0.21], [7.91, 3.81, 6.58], [2.63, 3.48, 2.6], [10.92, 5.93, 4.76], [1.32, 1.72, 11.47], [3.6, 0.73, 4.06], [5.12, 5.58, 5.67], [10.21, 0.01, 8.87], [4.75, 0.72, 9.13], [1.55, 11.45, 8.96], [8.05, 8.39, 10.83], [11.45, 1.03, 3.64], [10.04, 5.72, 11.18], [5.21, 4.37, 9.77], [5.69, 2.2, 6.01], [0.02, 9.46, 5.13], [5.24, 9.96, 10.6], [2.34, 6.16, 7.27], [10.43, 10.26, 2.29], [2.23, 9.08, 11.5], [8.08, 4.31, 10.23], [8.42, 1.09, 6.23], [8.9, 6.72, 6.39], [2.64, 4.51, 11.03], [8.13, 4.86, 3.93]], "Si": [[8.38, 2.71, 10.47], [1.21, 7.0, 8.07], [11.44, 2.0, 4.92], [10.77, 6.68, 0.75], [2.51, 7.54, 3.02]]}}, "density": {"method": "The volume that VASP's r²SCAN+rVV10 gave after the learned potential's quench.", "known_error": "It was 4% from the measured density (root mean square) in 45 oxide glasses and dense films.", "g_per_cm3": 6.48}, "thermal_conductivity": {"method": "Calculated by the harmonic theory of Allen and Feldman, in r²SCAN+rVV10 without spin, by our plane-wave PAW DFT code. That relaxed the cell's atoms again at its volume, to 0.003 eV/Å, and found its force constants by perturbation theory, at 500 eV and Γ. They were interpolated to 4×4×4 wavevectors, with the long-ranged forces of the Born charges. A mode's diffusivity sums its couplings to the others by the heat flux, and we gave that sum's delta function a Gaussian's standard deviation of 0.88 meV, which is four spacings of the lower half of the modes. The modes have Bose–Einstein statistics, and the structure is frozen at every temperature. Anharmonicity, the long free paths of sound waves, any electrons' heat and a film's interfaces are left out.", "known_error": "It usually reads low, and it failed its check on films. For about 55 bulk oxide glasses at room temperature, it gave a median 0.8 of the measured value, and 0.65 to 1.1 for eight in ten. About a quarter of those were measured as diffusivities, which we multiplied by our own heat capacities. For 19 oxide and nitride films the median was 0.8 too, but that range was 0.5 to 1.6, and it predicted the changes between one laboratory's films no better than assuming none. In–Zn and In–Ga–Zn oxides read 0.45 to 0.75, and no oxide of Hf or Zr could be checked. Other temperatures are nearly unchecked, and the cold values can be much lower still, as Si₃N₄'s was at 100 K.", "at_300_k_w_per_m_k": 0.708, "along_x_y_and_z_at_300_k_w_per_m_k": [0.68, 0.732, 0.714], "by_temperature_w_per_m_k": {"100 K": 0.405, "150 K": 0.533, "200 K": 0.617, "250 K": 0.672, "300 K": 0.708, "400 K": 0.751, "500 K": 0.774, "600 K": 0.787}}, "dielectric_response": {"method": "Perturbation theory in r²SCAN+rVV10 by our DFT code, on a shifted 2×2×2 mesh, with the ions' part from the harmonic modes at Γ. One soft mode can dominate that part in a cell.", "known_error": "These weren't themselves checked against measurements. In 356 oxide cells both constants were a median 2% above those of a method in VASP, whose static constant erred by about 25% against measured oxides. That one was 1.6 to 1.8 times too high for five of nine films with much La or Zr, and only 0.4 to 0.6 of the four highest measured constants, those of Nb₂O₅, SrTa₂O₆, LaLuO₃ and a bismuth borate.", "electronic_dielectric_constant": 4.06, "static_dielectric_constant": 23.0, "mean_born_charges_e": {"Hf": 4.81, "La": 4.12, "O": -2.48, "Si": 3.1}}, "notes_on_the_results": {"remarks": ["1 of the 6 melts showed Bragg peaks at first, and ended amorphous only when cooled again, faster."]}, "run_times": ["r²SCAN+rVV10 relaxation, perturbation theory with a field and Allen–Feldman sums in our DFT code (101 atoms): 1,554 s on 16 vCPUs (Intel Xeon)."]}